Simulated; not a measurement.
{"formula": "RbHS3", "space_group": "P2_1", "property": "band gap under pressure", "method": {"name": "r²SCAN+rVV10, from cells of slightly less and more volume with the shape and atoms relaxed, at 0 K", "program": "dft", "known_error": "In our tests of r²SCAN on nine mostly stiff crystals without moments, the gap's dE/d ln V was on average 1.0 eV from the measured one and its dE/dP 7 meV per GPa, though a soft crystal's error per GPa can be many times that."}, "notes": ["The remaining notes are on the crystal's structure and ground state.", "The gap in r²SCAN+rVV10 is typically 20 to 30% too narrow, by our tests."], "caution": "Some of these results are doubtful; see the notes after them.", "values": {"gap_slope_with_pressure_meV_per_GPa": null, "gap_slope_with_log_volume_eV": null, "least_direct_gap_slope_with_log_volume_eV": 0.65, "hydrostatic_bulk_modulus_GPa": 15.8}, "structure": {"cell": {"a": 4.992, "b": 7.81, "c": 6.426, "beta": 105.43}, "sites": [["Rb", "2a", 0.0373, 0, 0.3047], ["H", "2a", 0.2565, 0.0847, 0.8789], ["S", "2a", 0.0726, 0.4136, 0.21], ["S", "2a", 0.3578, 0.6024, 0.3327], ["S", "2a", 0.4788, 0.204, 0.9071]], "relaxed_in": "r²SCAN+rVV10", "starting_structure": "a calculated one from the Alexandria database"}, "ground_state": {"method": "r²SCAN+rVV10", "program": "dft", "energy_above_hull_meV_per_atom": 36, "band_gap_eV": 2.14, "magnetic_order": "none"}, "notes_on_the_results": {"notes": ["With 2% less and more volume (steps of 0.02 in ln V), and the shape and atoms relaxed, the pressure changes by +0.33 and −0.30 GPa, which is a bulk modulus of 15.8 GPa. Each 1% of volume changes a by 0.45%, b by 0.25% and c by 0.36%, and the angles too.", "The r²SCAN+rVV10 gap changes by −5 meV when squeezed and by −24 meV when stretched. Those make no single slope, as the bottom of the conduction bands moves to another k-point when squeezed. The squeezed side alone gives a dE/d ln V of 0.24 eV and the stretched side −1.21, and neither counts as a result.", "The least direct gap changes by −14 meV when squeezed and by +12 meV when stretched, so its dE/d ln V is 0.65 eV and its dE/dP is −40.8 meV per GPa.", "A slope of under 1 eV in the volume is within the method's error, so even its sign is unsure."]}, "run_times": {"this_property": ["r²SCAN+rVV10 relaxation in a fixed cell, 9 runs (10 atoms, 160 k-points): from 10 s (1 step) to 56 s (8 steps) on 16 vCPUs (Intel Xeon), summing to 4.9 min.", "r²SCAN+rVV10 single point with band energies (10 atoms, 40 k-points, bands at 51 k-points): 17 s on 4 vCPUs (Intel Xeon).", "r²SCAN+rVV10 single point with band energies, 2 runs (10 atoms, 40 k-points, bands at 52 k-points): 6 to 12 s each on 16 vCPUs (Intel Xeon).", "Together these used 84 vCPU-minutes."]}}